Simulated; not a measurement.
{"formula": "BaSb2S4", "space_group": "Cmcm", "property": "effective masses", "method": {"name": "r²SCAN+rVV10 without spin–orbit coupling or phonons, as the bare bands' conductivity masses, averaged over each edge's carriers at 300 K", "program": "The DFT code and BoltzTraP2 26.3.1", "known_error": "In our tests against HSE06 with spin–orbit coupling, r²SCAN's mean masses were 8% off for the electrons of 12 semiconductors and 13% off for the holes of nine, which were mostly too light."}, "notes": ["A carrier's mass is the harmonic mean over directions.", "The distance to the next band is the least at one k-point, among the states within 0.1 eV of the edge.", "Spin–orbit coupling on its heavy atoms can change the masses markedly.", "Coordinates of k are in the reciprocal axes of the conventional cell.", "The remaining notes are on the crystal's structure and ground state.", "With spin–orbit coupling a gap in r²SCAN+rVV10 is usually too narrow, so it needn't be nearer the real one than the gap without."], "caution": "The crystal's structure or ground state is in some doubt; see the notes after the results.", "values": {"electron_mass_mₑ": 0.31, "electron_masses_by_direction_mₑ": {"along a": 0.19, "along b": 0.28, "along c": 1.4}, "electron_density_of_states_mass_mₑ": 0.43, "effective_density_of_conduction_states_at_300_K_per_cm3": 7.1e+18, "conduction_bottom_at": "zone-boundary point k = (0, 1, 0)", "distance_to_the_next_conduction_band_eV": 0.07, "hole_mass_mₑ": 0.58, "hole_masses_by_direction_mₑ": {"along a": 0.47, "along c": 0.58, "along b": 0.73}, "hole_density_of_states_mass_mₑ": 0.94, "effective_density_of_valence_states_at_300_K_per_cm3": 2.3e+19, "valence_top_at": "zone-boundary point k = (0, 1, 0)", "distance_to_the_next_valence_band_eV": 0.29}, "structure": {"cell": {"a": 4.035, "b": 13.116, "c": 13.584}, "sites": [["Ba", "4c", 0, 0.109, 0.25], ["Sb", "8f", 0, 0.3658, 0.0682], ["S", "4a", 0, 0, 0], ["S", "4c", 0, 0.4329, 0.25], ["S", "8f", 0, 0.2658, 0.612]], "relaxed_in": "r²SCAN+rVV10", "starting_structure": "a calculated one from the Alexandria database"}, "ground_state": {"method": "r²SCAN+rVV10", "program": "dft", "energy_above_hull_meV_per_atom": 102, "magnetic_order": "none"}, "notes_on_the_results": {"notes": ["The remaining notes are on the crystal's structure and ground state.", "The crystal lies 102 meV per atom above another structure of this formula, a measured one (COD 1536099) in space group P2_1/c.", "In r²SCAN+rVV10, a gap as narrow as this crystal's is often half the real one, or less."]}, "run_times": {"this_property": ["r²SCAN+rVV10 single point with band energies, 6 runs (14 atoms, 80 k-points): from 10 s (bands at 251 k-points) to 25 s (bands at 215 k-points) on 16 vCPUs, summing to 1.8 min.", "BoltzTraP2, band interpolation and Boltzmann transport (14 atoms, 4 bands, 720 irreducible k-points): 27 s on 4 vCPUs (AMD EPYC).", "Together these used 31 vCPU-minutes."]}}